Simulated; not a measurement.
{"formula": "CaMg(CO3)2", "space_group": "R-3", "property": "point defect", "of": {"defect": "La on Ca's site"}, "method": {"name": "DD-RSH-CAM supercell at one k-point, with the atoms held where r²SCAN left them after a search in PBEsol, and corrected for its size", "program": "VASP 6.6.1, with our DFT code for the band gap and the permittivities, and pydefect 0.10.1 for the correction", "known_error": "Seventeen donors' levels were 0.19 eV from measured ones on average, but the six deeper than 0.1 eV were 0.4 off and the worst 1.7."}, "notes": ["Charges from +1 to −1 were calculated, in a supercell of 80 atoms whose images lie 9.6 Å apart. There, at one mean-value k-point, away from Γ, VASP relaxed eight defect structures with PBEsol, and then, with r²SCAN, the best at each charge that the defect held. A relaxation stops, often at its first step in the second functional, once it is predicted to gain under 4 meV more in the first or 8 meV in the second, and that gain is counted. One that runs out of steps may have up to 50 meV left. The size correction (after Kumagai and Oba) uses a static permittivity of 6.4 to 8.0 by axis.", "Where La has a partly filled d or f shell, its levels are less sure, since its structures and spins are r²SCAN's, and a hybrid too can misplace such a shell.", "Only the nearest neighbours are listed, so longer bonds may be left out.", "The remaining notes are on the crystal's structure and ground state.", "The gap in r²SCAN is typically 20 to 30% too narrow, by our tests."], "caution": "Some of these results are doubtful; see the notes after them.", "values": {"host_band_gap_eV": 10.23, "stable_charges": [1, 0, -1], "transition_levels": [{"charges": "+1/0", "above_valence_band_eV": 7.81, "below_conduction_band_eV": 2.42}, {"charges": "0/-1", "above_valence_band_eV": 7.81, "below_conduction_band_eV": 2.42}]}, "structure": {"cell": {"a": 4.81, "c": 15.937}, "sites": [["Ca", "3a", 0, 0, 0], ["Mg", "3b", 0, 0, 0.5], ["C", "6c", 0, 0, 0.2427], ["O", "18f", 0.0342, 0.2826, 0.2437]], "relaxed_in": "r²SCAN", "starting_structure": "a measured one from the Crystallography Open Database"}, "ground_state": {"method": "r²SCAN", "program": "our DFT code", "energy_above_hull_meV_per_atom": 0, "magnetic_order": "none"}, "notes_on_the_results": {"notes": ["VASP then ran DD-RSH-CAM on three of the defect's structures and on the perfect cell, with the atoms held. Those are the states that were stable in r²SCAN or might become so, and the hybrid hasn't tested any other charge. The valence-band top is the perfect cell's highest level, moved by r²SCAN's step from its k-point to the true top, and the gap of 10.2 eV is DD-RSH-CAM's by our DFT code. DD-RSH-CAM's share of exact exchange falls from 100% at short range to 38% at long range, which is the inverse of the crystal's electronic permittivity, and is half way between at 0.3 Å.", "As the Fermi level rises through the gap, the defect's charge goes from +1 to 0, then −1. (+1/0) lies 7.81 eV above the valence-band top and 2.42 eV below the conduction-band bottom. (0/−1) lies 7.81 eV above the valence-band top and 2.42 eV below the conduction-band bottom.", "Counting from the valence-band top, the study from r²SCAN's energies, in HSE06's gap of 7.2 eV, has (+1/0) at 5.57 eV; (0/−1) at 5.61 eV. That puts (+1/0) 1.64 eV and (0/−1) 1.60 eV below HSE06's conduction-band bottom.", "At a charge of +1, it has 6 O at 2.45 Å, where Ca had 6 O at 2.38 Å. At a charge of 0, with one unpaired electron and 48% of the atoms' spin on one C, it has 7 O at 2.34 to 2.82 Å and 1 C at 2.67 Å, where Ca had 6 O at 2.38 Å, and lies 0.4 Å off the site. At a charge of −1, it has 7 O at 2.34 to 2.77 Å and 1 C at 2.39 Å, where Ca had 6 O at 2.38 Å, and lies 0.5 Å off the site.", "At a charge of −1, DD-RSH-CAM leaves a force of 1.1 eV/Å, net of any in the perfect cell, on an atom, so that state might gain up to some tenths of an eV by relaxing.", "The charge 0 is stable by only 0.01 eV, which is within this method's error, so it may not be stable at all. In the study in r²SCAN, the last electron at a charge of −1 is bound hardly more deeply, if at all, than one that traps itself in the perfect crystal, which gains 1.54 eV with its self-interaction avoided. So it may belong or pass to the host, and that charge may not be stable. In our tests on nine oxides of Zn, Cd or main-group metals, DD-RSH-CAM's gap was always wider than the measured one, by 0.7 eV on average. So this gap may be too wide, and levels may lie nearer one edge or both than is given."]}, "run_times": {"this_property": ["Our DFT code, r²SCAN DFPT permittivity and Born charges with their ground state (10 atoms, 98 k-points, further k-points of its own for the field's response): 5 s on 16 vCPUs (AMD EPYC).", "Our DFT code, RPA@r²SCAN dielectric matrix at one q-point with its ground state (10 atoms, 4 k-points, 955 empty bands, 150 eV screening cutoff): 6 s on 16 vCPUs (AMD EPYC).", "Our DFT code, DD-RSH-CAM single point (10 atoms, 4×4×4 k-mesh): 16 s on 16 vCPUs (AMD EPYC).", "Our DFT code, DD-RSH-CAM's screened stand-in single point with band energies (10 atoms, 4×4×4 k-mesh, bands at 3 k-points): 24 s on 16 vCPUs (AMD EPYC).", "Our DFT code, r²SCAN single point (10 atoms, 98 k-points): 5 s on 4 vCPUs (AMD EPYC).", "Our DFT code, HSE06 single point with band energies (10 atoms, 4×4×4 k-mesh, bands at 3 k-points): 19 s on 16 vCPUs (AMD EPYC).", "Our DFT code, r²SCAN single point with band energies (10 atoms, 196 k-points, bands at 4 k-points): 6 s on 4 vCPUs (AMD EPYC).", "Our DFT code, r²SCAN DFPT Γ-point phonons, permittivity and Born charges with their ground state (10 atoms, 98 k-points, further k-points of its own for the field's response): 12 s on 16 vCPUs (AMD EPYC).", "pydefect, finite-size charge corrections, 9 runs: 2 s each on 4 vCPUs, summing to 18 s.", "Its runs, timed or not, include those on the perfect crystal, and the semilocal search for the defect's structures."]}}